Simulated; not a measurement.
{"formula": "CoAuSb2", "space_group": "P-3m1", "property": "electric field gradients and quadrupole couplings", "method": {"name": "r²SCAN", "program": "dft", "known_error": "These runs use the DFT code's usual PAW data, as the ground state did."}, "notes": ["The gradients are for atoms at rest. Vzz is the tensor's principal value of largest size. A coupling is the size of eQVzz/h, for the isotope's tabulated quadrupole moment Q (Stone, IAEA, INDC(NDS)-0833, 2021).", "Spin–orbit coupling is left out, which can move the gradients at and beside Au and Sb. In our tests it moved some heavy elements' by next to nothing, and Bi's in Bi₂Se₃ by over half.", "The gradients are those of the magnetic state, whose order, uneven filling of the orbitals or slight distortion can give a site a gradient or an asymmetry that the structure's symmetry forbids. Where it makes a site's atoms differ, the largest is given. An NQR line leaves out the hyperfine field of that order, which would split it.", "The remaining notes are on the crystal's structure and ground state.", "r²SCAN puts the magnetic metals Cr, Fe and Co too low in energy beside many of their compounds, so one that has been made can seem unstable, most of all where that element is among its competing phases.", "r²SCAN can give a metal moments that are too large, or that the real one lacks, and can choose the wrong order."], "caution": "Some of these results are doubtful; see the notes after them.", "values": {"sites": {"Co": {"Vzz_1e21_V_per_m2": 3.04, "asymmetry": 0.0, "isotope": "59Co", "quadrupole_coupling_size_MHz": 30.8, "highest_NQR_line_MHz": 6.6}, "Au": {"Vzz_1e21_V_per_m2": -18.8, "asymmetry": 0.0, "Vzz_axis": "along c (towards a neighbouring Co)", "isotope": "197Au", "quadrupole_coupling_size_MHz": 249, "highest_NQR_line_MHz": 124}, "Sb": {"Vzz_1e21_V_per_m2": 10.3, "asymmetry": 0.0, "isotope": "121Sb", "quadrupole_coupling_size_MHz": 136, "highest_NQR_line_MHz": 40.7}}}, "structure": {"cell": {"a": 4.12, "c": 5.422}, "sites": [["Co", "1a", 0, 0, 0], ["Au", "1b", 0, 0, 0.5], ["Sb", "2d", "1/3", "2/3", 0.1985]], "relaxed_in": "r²SCAN", "starting_structure": "a calculated one, made by putting other elements into a structure from the Materials Project or the Crystallography Open Database and relaxing it with the learned potential PET-OMat"}, "ground_state": {"method": "r²SCAN", "program": "dft", "energy_above_hull_meV_per_atom": 89, "magnetic_order": "ferromagnetic", "kind_of_order_is_decided_in_this_method": false}, "notes_on_the_results": {"notes": ["By Löwdin's projections in the DFT code, Au's d orbitals hold 9.64 electrons, and dxy + dx²−y² − (dxz + dyz)/2 − dz² is +0.03, with z along the axis of Vzz. These counts move charge from anions to cations, so they compare only between sites with like neighbours, and to about 0.03 electron. A positive imbalance makes Vzz more positive, but uneven p orbitals, which aren't counted, often outweigh it.", "The gradient at Au is less sure than the known error says. Those of linear gold(I) were 11 to 38% too small, and those of square-planar gold(III) up to 1.9 mm/s off, most of all where the measured one is near zero.", "At Co and Sb, a coarser mesh of k-points may change the gradient by up to a quarter, or by 0.04 × 10²¹ V/m² where it is small.", "The remaining notes are on the crystal's structure and ground state.", "The magnetic order is undecided, since the lowest states are too close to rank with confidence."]}, "run_times": {"this_property": ["r²SCAN single point with electric field gradients (4 atoms, 13,122 k-points, spin-polarised): 1.8 min on 16 vCPUs (Intel Xeon).", "r²SCAN single point with electric field gradients on a coarser k-mesh as a check (4 atoms, 6,000 k-points, spin-polarised): 62 s on 16 vCPUs (Intel Xeon).", "r²SCAN single point (4 atoms, 3,600 k-points, spin-polarised): 29 s on 16 vCPUs (AMD EPYC).", "Together these used 53 vCPU-minutes."]}}